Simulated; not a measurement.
{"formula": "CaZr4Pd5", "space_group": "P4/mmm", "property": "Bader charges", "method": {"name": "r²SCAN, with Bader's analysis of the density", "program": "our DFT code", "known_error": "In our tests on over 100 crystals, our DFT code's and VASP's mean charges of an element differed by 0.01 e in the median, and by about 0.3 e at most, in perchlorates, where our DFT code's match a calculation with all the electrons."}, "notes": ["Sites are numbered by element in the order of the structure's list, and are given only where an element's atoms differ by 0.05 e or more.", "A Bader charge is not an oxidation state: in a salt it's usually smaller, and in an alloy it also counts how the atoms share the space.", "Our own script averages the atoms' charges, and gives any maximum of the density on a bond between two like atoms of a non-metal or metalloid to those atoms.", "Electrons between the atoms, as in an electride, count as an atom's unless the density has a maximum there."], "structure": {"cell": {"a": 3.446, "c": 16.429}, "sites": [["Ca", "1a", 0, 0, 0], ["Zr", "2g", 0, 0, 0.2128], ["Zr", "2g", 0, 0, 0.4071], ["Pd", "1d", 0.5, 0.5, 0.5], ["Pd", "2h", 0.5, 0.5, 0.132], ["Pd", "2h", 0.5, 0.5, 0.3138]], "relaxed_in": "r²SCAN", "starting_structure": "a calculated one from the Alexandria database"}, "values": {"mean_charges_e": {"Ca": 1.35, "Zr": 1.53, "Pd": -1.49}, "charges_of_unlike_sites_e": {"Zr1": 1.6, "Zr2": 1.46, "Pd1": -1.48, "Pd2": -1.58, "Pd3": -1.41}, "mean_basin_volumes_Å3": {"Ca": 14.9, "Zr": 14.5, "Pd": 24.4}}, "ground_state": {"method": "r²SCAN", "program": "our DFT code", "energy_above_hull_meV_per_atom": 61, "magnetic_order": "none"}, "run_times": {"this_property": ["Our DFT code, r²SCAN single point with Bader charges (10 atoms, 484 k-points): 27 s on 4 vCPUs (AMD EPYC)."]}}